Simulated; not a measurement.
{"formula": "MgAlO(AsO4)", "space_group": "C2/c", "property": "band gap under pressure", "method": {"name": "r²SCAN, from cells of slightly less and more volume with the shape and atoms relaxed, at 0 K", "program": "dft", "known_error": "In our tests of r²SCAN on nine mostly stiff crystals without moments, the gap's dE/d ln V was on average 1.0 eV from the measured one and its dE/dP 7 meV per GPa, though a soft crystal's error per GPa can be many times that."}, "notes": ["The remaining notes are on the crystal's structure and ground state.", "The gap in r²SCAN is typically 20 to 30% too narrow, by our tests."], "caution": "Some of these results are doubtful; see the notes after them.", "values": {"gap_slope_with_pressure_meV_per_GPa": 12.3, "gap_slope_with_log_volume_eV": -1.72, "least_direct_gap_slope_with_log_volume_eV": -2.58, "hydrostatic_bulk_modulus_GPa": 140}, "structure": {"cell": {"a": 7.261, "b": 8.125, "c": 6.844, "beta": 117.35}, "sites": [["Mg", "4e", 0, 0.298, 0.25], ["Al", "4a", 0, 0, 0], ["As", "4e", 0, 0.6388, 0.25], ["O", "4e", 0, 0.0611, 0.25], ["O", "8f", 0.0101, 0.2426, 0.5528], ["O", "8f", 0.1939, 0.4988, 0.3536]], "relaxed_in": "r²SCAN", "starting_structure": "a calculated one from the Alexandria database"}, "ground_state": {"method": "r²SCAN", "program": "dft", "energy_above_hull_meV_per_atom": 54, "band_gap_eV": 3.3, "magnetic_order": "none"}, "notes_on_the_results": {"notes": ["With 2% less and more volume (steps of 0.02 in ln V), and the shape and atoms relaxed, the pressure changes by +2.95 and −2.65 GPa, which is a bulk modulus of 140 GPa. Each 1% of volume changes a by 0.50%, b by 0.24% and c by 0.21%, and the angles too.", "The r²SCAN gap changes by +34 meV when squeezed and by −34 meV when stretched, so dE/d ln V is −1.72 eV and dE/dP is 12.3 meV per GPa.", "The least direct gap changes by +52 meV when squeezed and by −51 meV when stretched, so its dE/d ln V is −2.58 eV and its dE/dP is 18.4 meV per GPa.", "A small strain leads to a lower energy, so the structure may be unstable, and these results are for it with its symmetry kept."]}, "run_times": {"this_property": ["r²SCAN relaxation in a fixed cell, 7 runs (16 atoms, 243 k-points): from 11 s (3 steps) to 19 s (5 steps) on 16 vCPUs (AMD EPYC), summing to 1.8 min.", "r²SCAN single point with band energies, 3 runs (16 atoms, bands at 69 k-points): from 6 s to 7 s (both of those: 63 k-points) on 16 vCPUs (AMD EPYC), summing to 19 s.", "Together these used 33 vCPU-minutes."]}}